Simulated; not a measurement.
{"step": "SiH3N(CH3)2* → N(CH3)2* + SiH3*", "covered_by": "N(CH3)2*, 6 in the cell, or 3.8 a nm²", "face": "MnP-type RhSi(011)", "about": "Part of a network of reactions for the thermal atomic layer deposition of RhSi on itself. The slab was cut from the crystal at rev-vdW-DF2's lattice (a = 5.570, b = 3.107, c = 6.393 Å), and is 7.0 Å thick, with its lowest 50% of atoms held and Si outermost. In rev-vdW-DF2 it had the lowest surface energy of 38 endings of 9 low-index faces that aren't polar, each in its smallest cell, at chemical potentials midway between those of the film's equilibria with its two neighbouring solids. In rev-vdW-DF2's tests of this slab with Cl, CO and an adatom, a finer k-mesh than the energies' moved an energy of adsorption by up to 0.02 eV (1.2%), and more held layers by 0.05 eV (3.8%), where the percentages are of those energies' mean size. The film is taken to be this form of the crystal, though it may grow in another, or be amorphous.", "method": "Plane-wave PAW DFT in our DFT code. rev-vdW-DF2 made the structures and vibrations, from starts that learned potentials proposed, and r²SCAN+rVV10, optB88-vdW and RPBE are single points on those structures. optB88-vdW is close kin to rev-vdW-DF2, so their agreement shows little. RPBE has no dispersion, so it binds large fragments too weakly, to the slab and to each other. A star marks what is adsorbed. Energies are electronic, with no zero-point energy unless they say so. PET-MAD ran with D3 dispersion. The slab is Rh48Si48, with its lowest 48 atoms held, in a cell of 1.58 nm² by 25 Å, with a dipole correction. Its k-mesh is 2×2 shifted for structures and 2×2 shifted for energies, which are extrapolated from a Gaussian smearing of 0.2 eV. Each energy had a search for lower electronic states. rev-vdW-DF2's also tested for a magnet, and the other methods have spin only where it found one. In a bond or a structure the slab's atoms are marked (s) and the layer's (l), and z is from the slab's highest atom under the layer alone. Atoms count as bonded within 1.22 times the sum of their covalent radii plus 0.1 Å, and hollows of different stacking aren't told apart. Wavenumbers are with the slab held still, so by the reduced mass the stretch of a bond to one of its atoms is too low, by up to about half where that atom is much the lighter. The layer is held still too, so the stretch of a heavy atom's bond to one of its light atoms can be several times too low. The layer's copies are spectators, and whatever the equation names is added to them. Every structure has that same count, which stay whole on the slab but are arranged anew, and its energy is taken against the layer alone, as its own search arranged it, which needn't be the lowest way. What is added can squeeze the spectators into the rest of a small cell, which can cost more than on a wide face at this coverage. Only a metal atom that is added, bare or in a complex, may bond to spectators, and not if one of its ligands is their like. Any other bond to one counts as another species, and so as another step. Whether such a layer would form, or last at a process's temperature, isn't tested here. Each reactant and product is at its lowest found, in a cell of its own with the whole layer. But SiH3N(CH3)2* was sought by landing the free molecule, so a lower form may lie behind a barrier. A path may pass through such a form, and the values still count from the given one.", "the_layer_alone_in_rev-vdW-DF2": {"copies_by_their_bonds": {"N to 1 Si": 6}}, "search": "The learned potential PET-MAD began 18 scans and 40 guesses with the bonds half made, tried tops in 80 further arrangements of the spectators, and refined the lowest. DFT tried 3 of its lowest paths, and a lower one may exist. Moves between sites, of the spectators too, are taken to be faster than the step.", "known_errors": ["Against 15 barriers of small molecules on Ru, Rh, Ir and NiAl, derived from measurements (three are those of functionals that match molecular beams, one of them RPBE), the mean absolute error was 0.41 eV (46% of the mean size) in rev-vdW-DF2, 0.50 (55%) in r²SCAN+rVV10, 0.35 (39%) in optB88-vdW and 0.16 (18%) in RPBE. On average rev-vdW-DF2 put the 7 from the gas 0.56 eV (77%) too low, the 5 splittings on the surface 0.29 eV (31%) too low and the 3 recombinations 0.28 eV (22%) too high. In rev-vdW-DF2, 29 differences between them of over 0.2 eV (0.87 on average) were 58% off, and 86% had the right sign. So rev-vdW-DF2 missed our pass mark (0.2 eV and 25%, with differences under 50% off and 85% right in sign). RPBE met it. Trends between faces are barely tested. No measured case had a halogen, a precursor or a large ligand, or was on Mo or a silicide.", "That check is of clean faces. Among spectators only two values were checked, water's binding among O on Ru and CO's barrier to burning among O on Rh (with 0.44 of a layer, against the measured 0.5), and the mean absolute error was 0.18 eV (20% of the mean size) in rev-vdW-DF2, 0.33 (37%) in r²SCAN+rVV10, 0.18 (21%) in optB88-vdW and 0.27 (30%) in RPBE. These are too few for a pass.", "A lower arrangement may exist. A fragment that is no step's reactant has seldom had such a start.", "Of 161 random states and tops on covered faces, a search twice as long from another seed found one lower by over 0.1 eV for 29 (18%), by 1.12 eV at most, and only a higher one for 25. It found one for 1 of the 2 that had none.", "In 14 random cases with no spin in the narrower cells, VASP's r²SCAN+rVV10 gave the saddles' heights over their two ends within 0.008 eV of this program's on average (1.0% of their mean size), and 0.04 eV at worst."], "outcome": "On the lowest proposed path DFT couldn't converge this step's saddle, so the barrier is only an estimate, which may be too high or too low. The top is no stationary point: DFT relaxed it with its reacting coordinates held where PET-MAD's path was highest, and with springs on any other bond within the adsorbate that was about to part. Its distances from the slab were held too, as a first relaxation slid away from that point or was otherwise unsound. ", "top_above_the_reactants_eV": {"clean": {"rev-vdW-DF2": 0.69, "r²SCAN+rVV10": 0.78, "optB88-vdW": 0.63, "RPBE": 0.73}}, "top_above_the_free_molecule_eV": {"clean": {"rev-vdW-DF2": -1.07, "r²SCAN+rVV10": -1.2, "optB88-vdW": -1.07, "RPBE": 0.11}}, "in_rev-vdW-DF2": {"apart": {"SiH3N(CH3)2*": "it lies clear of the slab"}, "at_the_top": {"bonds_to_the_slab_Å": {"N5–Si(s)": [1.96], "Si10–Si(s)": [2.9]}, "own_bonds_Å": {"C1–N5": 1.49, "N5–C6": 1.49, "N5–Si10": 1.84, "Si10–H11": 1.51, "Si10–H12": 1.5, "Si10–H13": 1.5}, "bader_charge_e": -0.1, "bader_charges_e": {"C1": 0.26, "N5": -1.54, "C6": 0.25, "Si10": 2.64}, "work_function_eV": {"the_layer_alone": 3.89, "with_it": 3.56}, "wavenumbers_cm-1": "57i 75 100 132 190 205 235 276 288 307 346 444 538 557 656 741 855 879 965 1000 1081 1098 1161 1206 1377 1404 1414 1418 1436 1440 2033 2054 2110 2914 2953 2994 3027 3036 3075", "to_the_nearest_spectators_Å": ["H7–H(l) 2.04", "H3–H(l) 2.09", "H4–H(l) 2.19"], "structure_Å": "C1 0.00 0.00 2.58; H2 0.16 0.21 3.65; H3 -1.01 0.30 2.27; H4 0.12 -1.07 2.38; N5 1.01 0.73 1.75; C6 2.36 0.25 2.15; H7 2.40 -0.83 1.98; H8 2.54 0.47 3.22; H9 3.12 0.74 1.52; Si10 0.83 2.54 2.04; H11 0.73 2.52 3.55; H12 2.08 3.34 1.80; H13 -0.45 3.07 1.47; Si(s) 0.72 0.41 -0.15; Si(s) 2.03 3.73 -0.32; H(l) 3.56 -2.50 2.01; H(l) -2.53 1.51 1.52; H(l) -1.08 -2.56 3.46"}}, "notes": ["SiH3N(CH3)2* is bound differently on the clean face (N to 1 Si; Si to 1 Rh and 1 Si; H to 1 Rh), so the two faces' values are of unlike states.", "The two faces' tops are bound in unlike ways, so their difference includes a change of path.", "In RPBE the reactant lies above the free molecule at this structure, so barriers and rates from that state mean little there."], "doubts": ["The barrier to getting through the layer from the gas has no estimate here, and may be what limits this step.", "Some of these results are doubtful; see the notes after them."], "notes_on_the_results": {"doubts": ["In rev-vdW-DF2 2 of 4 starts of SiH3N(CH3)2* didn't stay as they were. The lowest of those became SiH2N(CH3)2* + H*, 0.61 eV below the given state, which may be short-lived.", "On PET-MAD 15 of 56 starts of SiH3N(CH3)2* broke up, so it may split where it reaches the slab, as most of those starts put it in a ready hole in the layer. Its state is only the lowest that stayed whole.", "In rev-vdW-DF2 1 of 5 starts of SiH3N(CH3)2* on the clean face didn't stay as they were. The lowest of those became SiH2N(CH3)2* + H*, 0.16 eV below the given state, which may be short-lived.", "On PET-MAD 15 of 112 starts of SiH3N(CH3)2* on the clean face broke up, so it may split as it lands. Its state is only the lowest that stayed whole."]}, "run_times": ["a search for a fragment's layers with the learned potential PET-MAD (186 atoms): 5,794 s on 16 vCPUs (AMD EPYC).", "anneals by molecular dynamics, and relaxations with a learned potential, and not DFT (150 atoms): 97 s on one shared H100.", "relaxations with a learned potential, and not DFT (150 atoms): 2 s on one shared H100.", "rev-vdW-DF2 relaxation of a slab in our DFT code, 5 runs (150 atoms): 252 to 490 s each on 16 vCPUs (AMD EPYC, Intel Xeon).", "rev-vdW-DF2 single point on a slab in our DFT code, with a search for lower electronic states, 3 runs (150 to 163 atoms): 92 to 581 s each on 16 vCPUs (AMD EPYC, Intel Xeon).", "a search for a fragment's poses with the learned potential PET-MAD (109 atoms): 950 s on 16 vCPUs (AMD EPYC).", "a search for a step's saddles with the learned potential PET-MAD, 2 runs (109 to 163 atoms): 2,561 to 4,881 s each on 16 vCPUs (AMD EPYC, Intel Xeon).", "a search for a fragment's poses among spectators with the learned potential PET-MAD (163 atoms): 1,172 s on 16 vCPUs (AMD EPYC).", "rev-vdW-DF2 search for a saddle and its ends in our DFT code, with the learned potential PET-MAD choosing the steps, 2 runs (163 atoms): 5,085 to 10,203 s each on 16 vCPUs (Intel Xeon).", "r²SCAN+rVV10 single point on a slab in our DFT code, with a search for lower electronic states, 2 runs (150 to 163 atoms): 163 to 263 s each on 16 vCPUs (AMD EPYC, Intel Xeon).", "optB88-vdW single point on a slab in our DFT code, with a search for lower electronic states, 2 runs (150 to 163 atoms): 40 to 80 s each on 16 vCPUs (AMD EPYC, Intel Xeon).", "RPBE single point on a slab in our DFT code, with a search for lower electronic states, 2 runs (150 to 163 atoms): 39 to 51 s each on 16 vCPUs (AMD EPYC, Intel Xeon).", "rev-vdW-DF2 relaxation of a held top in our DFT code, with the learned potential PET-MAD choosing the steps (163 atoms): 411 s on 16 vCPUs (Intel Xeon).", "rev-vdW-DF2 force constants of an adsorbate by finite differences in our DFT code, 3 runs (163 atoms): 696 to 1,028 s each on 16 vCPUs (Intel Xeon)."]}